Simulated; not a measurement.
{"formula": "Ca6MnO8", "space_group": "Fm-3m", "property": "altermagnetism and spin splitting", "method": {"name": "r²SCAN+U (U = 1.7 eV on Mn)", "program": "dft", "known_error": "Its classing of a given order agreed with a second analysis for all 137 antiferromagnets in our tests, so it is as sure as the calculated order and structure."}, "notes": ["These values belong to the calculated collinear order, which may well not be the real one, and another order would have others.", "The remaining notes are on the crystal's structure and ground state.", "In our tests on oxides, the gap in r²SCAN with a U missed measured ones by 0.5 eV on average, and was about as often too wide as too narrow.", "r²SCAN+U can choose the wrong magnetic order, or give one to a crystal that really has none."], "values": {"is_altermagnet": false, "largest_spin_moment_within_a_sphere_μB": 2.76}, "structure": {"cell": {"a": 9.379}, "sites": [["Ca", "24d", 0, 0.25, 0.25], ["Mn", "4a", 0, 0, 0], ["O", "8c", 0.25, 0.25, 0.25], ["O", "24e", 0.2106, 0, 0]], "relaxed_in": "r²SCAN+U (U = 1.7 eV on Mn)", "starting_structure": "a calculated one, made by putting other elements into a structure from the Materials Project or the Crystallography Open Database and relaxing it with the learned potential PET-OMat"}, "ground_state": {"method": "r²SCAN+U", "program": "dft", "energy_above_hull_meV_per_atom": 19, "magnetic_order": "antiferromagnetic"}, "notes_on_the_results": {"notes": ["In the calculated order, spins are opposed in 2/3 of the Mn–Mn pairs at 6.63 Å and in none at 9.38 Å. The real crystal's pattern can be another.", "It isn't an altermagnet, since a translation takes one spin's atoms to the other's, which makes the two spins' bands the same at every k-point. None of the orders that were searched is one."]}}